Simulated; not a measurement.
{"formula": "HfPdZn", "space_group": "Cmcm", "property": "orbital make-up of the electronic states", "method": {"name": "r²SCAN, with Löwdin's projections of the states", "program": "our DFT code", "known_error": "In our tests on 61 crystals, our DFT code and VASP agreed within 0.05 eV on a centre and 1 point on a share nine times in ten, but another choice of orbitals often changes a share by 10 to 60% of itself, and typically moves a centre by 0.1 eV, or by 0.3 for an early metal's d and 0.7 for a metal's p."}, "notes": ["Our DFT code projects the states on free atoms' orbitals, made orthogonal by Löwdin's method, and our own script averages over energy, so counts and shares are approximate.", "A shell's centre is the mean energy of the middle 80% of its filled states, over all its element's atoms, and its marks are the means around their 10% and 90% points. Its count includes its share of the bonds, so a formally empty shell has one too.", "In our tests against measurement (in arXiv:1505.05245 and arXiv:2007.11150), r²SCAN put the d states of Zn and Cd 1.6 to 3.2 eV too high.", "Energies are from the Fermi level, and states are counted down to −12 eV, or −17 for Hf 5d and Zn 3d. A shell may have gaps between its marks, so its centre is a mean and needn't be a level. Weight in a distant band can pull a mark far out, and the centre too.", "Densities of states are of both spins, and are converged to about 5%, except beside narrow peaks and in dips. Those at the Fermi level are averaged over about 0.1 eV, so beside a steep edge they take in its tail.", "The rest of the states lies in shells that aren't named, such as most elements' outer s, or in no orbital, as between the atoms. Most metals' empty p shells aren't projected on, so their neighbours' counts and shares take in part of that weight.", "These states are calculated without spin–orbit coupling, which would split Hf 5d."], "values": {"filled_shells": {"Hf 5d": {"electrons_per_atom": 3.2, "centre_eV": -2.62, "lower_mark_eV": -5.9, "upper_mark_eV": -0.4}, "Pd 4d": {"electrons_per_atom": 9.2, "centre_eV": -4.27, "lower_mark_eV": -5.5, "upper_mark_eV": -3.1}, "Zn 3d": {"electrons_per_atom": 9.9, "centre_eV": -7.57, "lower_mark_eV": -7.9, "upper_mark_eV": -7.0}}, "states_at_the_fermi_level_per_eV_per_atom": 0.46, "mean_states_per_eV_per_atom_in_ranges_from_the_fermi_level": {"−1.5 to 0 eV": 0.46, "−0.3 to 0 eV": 0.38, "0 to 0.3 eV": 0.49, "0 to 1.5 eV": 0.6}, "shares_at_the_fermi_level_percent": {"Hf 5d": 63, "Pd 4d": 10, "Zn 3d": 1, "the rest": 26}, "states_at_the_fermi_level_per_eV_per_atom_of_its_element": {"Hf 5d": 0.86, "Pd 4d": 0.14, "Zn 3d": 0.01}}, "structure": {"cell": {"a": 4.346, "b": 8.928, "c": 5.221}, "sites": [["Hf", "4c", 0, 0.2985, 0.25], ["Pd", "4c", 0, 0.607, 0.25], ["Zn", "4a", 0, 0, 0]], "relaxed_in": "r²SCAN", "starting_structure": "a calculated one, made by putting other elements into a structure from the Materials Project or the Crystallography Open Database and relaxing it with the learned potential PET-OMat"}, "ground_state": {"method": "r²SCAN", "program": "our DFT code", "energy_above_hull_meV_per_atom": 0, "magnetic_order": "none"}, "notes_on_the_results": {"notes": ["Within 1.5 eV of the Fermi level the density of states, per eV and atom and averaged over about 0.1 eV, is highest (0.76) at +0.70 eV. Within 1.5 eV of the Fermi level it is lowest (0.36) at −0.15 eV."]}, "run_times": {"this_property": ["Our DFT code, r²SCAN single point with density of states (6 atoms, 567 k-points, 3,757-point k-mesh for the density of states): 27 s on 16 vCPUs (AMD EPYC)."]}}